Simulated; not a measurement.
{"formula": "Li4P2O8·4H2O", "space_group": "P2_1/c", "property": "refractive index and optical absorption", "method": {"name": "r²SCAN by independent particles, moved to HSE06's gap, without excitons, local fields, phonons or spin–orbit coupling", "program": "dft", "known_error": "In our tests on 54 crystals with direct gaps over 1.2 eV, it missed the refractive index measured below the gap by 3% on average, while Abbe numbers were about a quarter too high, and absorption near the edge was often only half the measured."}, "notes": ["The onsets share the error of HSE06's gap. In our tests on 19 crystals other than halides to which it gave over 6 eV, HSE06 missed the measured gap, mostly an edge of absorption, by 0.65 eV on average, and was usually too narrow.", "Coordinates of k are in the reciprocal axes of the conventional cell.", "The remaining notes are on the crystal's structure and ground state.", "The gap in r²SCAN is typically 20 to 30% too narrow, by our tests."], "structure": {"cell": {"a": 7.896, "b": 4.956, "c": 13.375, "beta": 112}, "sites": [["Li", "4e", 0.0069, 0.0561, 0.3222], ["Li", "4e", 0.3821, 0.5722, 0.2481], ["H", "4e", 0.2189, 0.0452, 0.5167], ["H", "4e", 0.2902, 0.4026, 0.4081], ["H", "4e", 0.2928, 0.6211, 0.9419], ["H", "4e", 0.483, 0.4889, 0.4187], ["P", "4e", 0.1831, 0.0499, 0.1503], ["O", "4e", 0.0664, 0.5719, 0.7056], ["O", "4e", 0.0958, 0.5482, 0.523], ["O", "4e", 0.1871, 0.1434, 0.6514], ["O", "4e", 0.2388, 0.0514, 0.4491], ["O", "4e", 0.3581, 0.5535, 0.3944], ["O", "4e", 0.3718, 0.5767, 0.6831]], "relaxed_in": "r²SCAN", "starting_structure": "a calculated one from the Materials Project"}, "values": {"refractive_index_at_long_wavelengths": 1.5, "electronic_permittivity": 2.25, "refractive_index_at_589_nm": 1.51, "refractive_index_at_589_nm_by_polarisation": {"along b": 1.49, "at 8° from c": 1.49, "nearly perpendicular to the bc plane": 1.54}, "birefringence_at_long_wavelengths": 0.051, "birefringence_at_589_nm": 0.055, "abbe_number": 78, "onset_of_direct_absorption_at_1_per_μm_eV": 6.82, "onset_above_band_gap_eV": 0.49, "onset_of_direct_absorption_at_10_per_μm_eV": 7.43, "direct_absorption_at_589_nm_per_μm": 0, "efficiency_of_an_ideal_solar_cell_0.5_μm_thick_by_direct_absorption_percent": 0.0}, "ground_state": {"method": "r²SCAN", "program": "dft", "energy_above_hull_meV_per_atom": 62, "magnetic_order": "none"}, "notes_on_the_results": {"notes": ["Every transition is moved up by 1.71 eV, which makes the least direct gap 6.44 eV, as in HSE06. The band gap in HSE06 is 6.33 eV, and without phonons nothing is absorbed between the two.", "The transition across r²SCAN's least direct gap, at the zone-boundary point k = (0.5, 0, 0), is forbidden or nearly so: its Kane energy 2|p|²/m is under 0.01 eV. The first transition at that point whose mean Kane energy is 1 eV or more lies 3.01 eV higher.", "Direct absorption that is under 1 per μm, but can still matter in a thick piece, begins at the least direct gap of 6.44 eV.", "The polarisations' onsets lie close together: their spread, from where one reaches 1 per μm to where all do, is 0.04 eV.", "Up to 13 eV, the mean ε₂, smoothed, has peaks of 1.4 at 7.5 eV, 0.70 at 8.7 eV, 1.4 at 9.7 eV and 2.5 at 12.5 eV."]}, "run_times": {"this_property": ["HSE06 single point with band energies (52 atoms, 12 k-points, bands at 8 k-points): 48 s on 16 vCPUs (AMD EPYC).", "r²SCAN single point with independent-particle optics, 2 runs (52 atoms, 36 k-points): 16 s (1 k-point for the optics, 83 empty bands) and 3.0 min (121 empty bands) on 16 vCPUs (AMD EPYC).", "Together these used 65 vCPU-minutes."]}}